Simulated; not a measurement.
{"formula": "KNaPdCl6", "space_group": "P312", "property": "spin–orbit splittings at the band edges", "method": {"name": "r²SCAN with spin–orbit coupling", "program": "dft", "known_error": "In our tests on 11 semiconductors with no atom heavier than tellurium, r²SCAN's split-off energies were typically 5% under the measured ones (in Carrier and Wei, arXiv:cond-mat/0403409), while its gaps are usually too narrow, and its spin splittings have had only one test against measurement (Sakano et al., arXiv:1205.3005)."}, "notes": ["The bands, and so the gap, were made self-consistent with spin–orbit coupling, with no atom moved.", "Coordinates of k are in the reciprocal axes of the conventional cell.", "The remaining notes are on the crystal's structure and ground state.", "In our tests on compounds of Rh, Ir, Pd, Pt or Au with oxygen or a halogen, the gap in r²SCAN+rVV10 was typically 30 to 50% narrower than HSE06's, which may itself be too wide."], "values": {"r²SCAN_gap_without_the_coupling_eV": 1.76, "r²SCAN_gap_with_the_coupling_eV": 1.75, "valence_top_at": "K", "conduction_bottom_at": "near k = (0.67, −0.33, 0.29)", "valence_spin_splitting_meV": 27, "conduction_spin_splitting_meV": 5}, "structure": {"cell": {"a": 6.687, "c": 6.433}, "sites": [["K", "1a", 0, 0, 0], ["Na", "1d", "1/3", "2/3", 0.5], ["Pd", "1f", "2/3", "1/3", 0.5], ["Cl", "6l", 0.3887, 0.0457, 0.7111]], "relaxed_in": "r²SCAN+rVV10", "starting_structure": "a calculated one from the Alexandria database"}, "ground_state": {"method": "r²SCAN+rVV10", "program": "dft", "energy_above_hull_meV_per_atom": 78, "magnetic_order": "none"}, "notes_on_the_results": {"notes": ["Without the coupling, neither edge is a threefold level that lies clear of the other bands, so no split-off energy is given.", "Spins at the valence edge: the band's two branches lie 27 meV apart, with their spins along [0 0 1]. The edge is a valley away from the k-points at which time reversal makes them meet, so it has no linear coefficient.", "Spins at the conduction edge: the band's two branches lie 4.8 meV apart. The edge is a valley away from the k-points at which time reversal makes them meet, so it has no linear coefficient."]}, "run_times": {"this_property": ["r²SCAN single point, 2 runs (9 atoms): 11 s (4×4×4 k-mesh) and 18 s (192 k-points) on 4 vCPUs (Intel Xeon).", "r²SCAN single point with band energies, 2 runs (9 atoms, 4×4×4 k-mesh): 20 s (bands at 43 k-points) and 27 s (bands at 48 k-points) on 4 vCPUs (Intel Xeon).", "r²SCAN+SOC single point with band energies (9 atoms, 4×4×4 k-mesh, with a search for the band edges over many further k-points): 28 s on 16 vCPUs (Intel Xeon).", "Together these used 13 vCPU-minutes."]}}